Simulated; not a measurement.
{"formula": "CoSbP", "space_group": "P2_1/c", "property": "relaxed structure and formation energy", "method": {"name": "r²SCAN", "program": "dft", "known_error": "On compounds other than oxides and halides in our tests, it missed measured formation enthalpies by 0.06 eV per atom and volumes by 1.6% on average. Its competing phases and elements may have used one too. Put on one zero, their energies agreed within 0.13 meV per atom in nine of ten, but about one magnetic run in fifty ended in another state."}, "notes": ["A learned potential took the relaxation's first steps, and DFT finished it. No distortion of lower symmetry was looked for, except any that an order of spins or orbitals brings, so the crystal may be unstable against one.", "The values with spin–orbit coupling rest on a further run, with no atom moved. All the others leave it out.", "The hull is built from a list of measured and predicted phases of these elements, in the same method. Most of those were relaxed by a learned potential and then loosely by DFT, which in a few left the potential's cell as it was.", "In our tests the cohesive energies of 22 transition metals missed by 0.4 eV per atom on average, and a compound carries its elements' errors in proportion.", "Our list of phases has no other structure of this formula, so none was compared.", "r²SCAN puts the magnetic metals Cr, Fe and Co too low in energy beside many of their compounds, so one that has been made can seem unstable, most of all where that element is among its competing phases. In our tests, the formation energies of CoSb, Co₂P, Zr₂Co, HfCo₂, FeGe, FeSi and Cr₃Si lay about 0.1 to 0.2 eV per atom above measured ones, but those of Pt's alloys with Cr or Fe (CrPt₃, FePt, FePt₃ and Fe₃Pt) lay about as far below."], "caution": "Some of these results are doubtful; see the notes after them.", "values": {"formation_energy_eV_per_atom": -0.314, "energy_above_hull_meV_per_atom": 34, "cohesive_energy_eV_per_atom": 3.87, "band_gap_eV": 0.19, "gap_is_direct": false, "least_direct_gap_eV": 0.63, "density_g_per_cm3": 7.2, "volume_Å3_per_atom": 16.27, "magnetic_order": "none", "formation_energy_with_spin_orbit_eV_per_atom": -0.312, "band_gap_with_spin_orbit_eV": 0.2, "least_direct_gap_with_spin_orbit_eV": 0.6, "dimensions_of_bonding": 3, "is_polar": false, "nearest_neighbours_Å": {"Co–P": 2.21, "Co–Sb": 2.55}, "neighbours": {"Co": "3 P (1 at 2.21, 1 at 2.22 and 1 at 2.25 Å), 3 Sb (1 at 2.55, 1 at 2.56 and 1 at 2.57 Å) and 1 Co at 2.63 Å", "Sb": "3 Co (1 at 2.55, 1 at 2.56 and 1 at 2.57 Å) and 2 P at 2.56 and 3.12 Å [4 more P at 3.31 to 3.36 Å]", "P": "3 Co (1 at 2.21, 1 at 2.22 and 1 at 2.25 Å) and 2 Sb at 2.56 and 3.12 Å"}, "shortest_distances_of_other_pairs_Å": {"Sb–Sb": 3.35}, "lowest_mixture_of_other_formulas": [{"formula": "CoSb3", "space_group": "Im-3", "share_of_atoms": 0.444, "formation_energy_eV_per_atom": -0.142, "structure_is_from": "the Materials Project"}, {"formula": "CoP2", "space_group": "P2_1/c", "share_of_atoms": 0.333, "formation_energy_eV_per_atom": -0.519, "structure_is_from": "the Materials Project"}, {"formula": "CoP", "space_group": "Pnma", "share_of_atoms": 0.222, "formation_energy_eV_per_atom": -0.505, "structure_is_from": "the Materials Project"}], "energy_above_that_mixture_meV_per_atom": 34}, "structure": {"cell": {"a": 6.02, "b": 5.94, "c": 6.021, "beta": 114.91}, "sites": [["Co", "4e", 0.2014, 0.0183, 0.2026], ["Sb", "4e", 0.3442, 0.6271, 0.1401], ["P", "4e", 0.1443, 0.1419, 0.8342]], "relaxed_in": "r²SCAN", "before_relaxation": {"source": "a calculated one from the Alexandria database", "space_group": "P2_1/c", "cell": {"a": 6.057, "b": 5.968, "c": 6.065, "beta": 115.15}, "sites": [["Co", "4e", 0.2007, 0.0187, 0.2023], ["Sb", "4e", 0.3441, 0.6276, 0.1407], ["P", "4e", 0.1447, 0.144, 0.8353]]}}, "notes_on_the_results": {"notes": ["With a gap as narrow as this crystal's, r²SCAN can put the wrong valley lowest, as it does in Ge.", "Through its 3 P, Co shares an edge with 1 Co, and corners with 4 Co (Co–P–Co 129 to 132°). That count leaves out Sb.", "The formation energy is relative to ferromagnetic fcc Co (lower in r²SCAN than its usual form), rhombohedral Sb and black P (measured enthalpies usually start from red P or else from white P, which lies higher).", "No moments survive from a start with parallel spins.", "The band gap is indirect, from a point near k = (0.41, 0, −0.35) to the zone-boundary point k = (0.5, 0, 0). The least direct gap lies at the zone-boundary point k = (0.5, 0.5, −0.5). Here k is in the reciprocal axes of the conventional cell.", "In r²SCAN, a gap as narrow as this crystal's is often half the real one, or less."]}, "run_times": {"relaxation_and_ground_state": ["The learned potential PET-OMat, first guess at the structure, which DFT may not use (12 atoms): 8 s on 4 vCPUs (AMD EPYC).", "r²SCAN single point, 5 runs (12 atoms): from 10 s (64 k-points, light settings) to 21 s (192 k-points) on 4 vCPUs (AMD EPYC), summing to 80 s.", "r²SCAN single point (12 atoms, 256 k-points): 13 s on 16 vCPUs (AMD EPYC).", "r²SCAN relaxation (12 atoms, 90 k-points, 5 steps): 12 s on 16 vCPUs (AMD EPYC).", "r²SCAN single point with band energies (12 atoms, 120 k-points, bands at 178 k-points): 14 s on 16 vCPUs (AMD EPYC).", "r²SCAN single point with band energies, 3 runs (12 atoms, 120 k-points): from 15 s (bands at 6 k-points) to 17 s (bands at 36 k-points) on 4 vCPUs (AMD EPYC), summing to 48 s.", "r²SCAN+SOC single point with band energies (12 atoms, 64 k-points, bands at 14 k-points): 13 s on 16 vCPUs (AMD EPYC).", "Together these used 23 vCPU-minutes."]}}